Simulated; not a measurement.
{"material": "monolayer MoSi₂N₄ on Cu(111)", "family": "contacts to monolayer semiconductors", "design": {"channel": "MoSi2N4", "contact": "Cu", "face": null}, "system": "monolayer MoSi₂N₄ on Cu(111)", "channel": "MoSi₂N₄", "contact": "Cu", "contact_structure": "fcc", "contact_face": "(111)", "method": "One unstrained sheet on a slab of the contact, relaxed in r²SCAN+rVV10 by our DFT code, with 0.1 eV of Gaussian smearing, from a structure that the learned potential PET-MAD had chosen and relaxed. The free sheet's HSE06 band edges, with spin–orbit shifts from r²SCAN in VASP, are placed by the electrostatic potential at the sheet's innermost atoms. The values are the cells' weighted mean.", "check_against_measurements": {"summary": "Against published spectra of 18 monolayers on clean conductors (such as those of Bruix et al.), hole barriers were 0.20 eV off (root mean square, and 0.64 at worst), and the change from one channel to another 0.13 eV off, while three monolayer transistors' electron barriers (Xing et al. and Liu et al.) were 0.16 to 0.63 eV under the calculated ones. The change from one contact to another is much less sure: in those spectra it was 0.23 eV off, no better than predicting no change (0.20), and in devices, mostly of thicker flakes that were calculated as one sheet, it was 0.34 eV off against 0.42, a gain that rests on one laboratory's series, with only 5 of 14 large calculated changes measured at half their size or more. One more measured contact gave no result, as its relaxation didn't settle. A later comparison, with one spectrum each of MoSSe, WSSe, PtTe₂, phosphorene, arsenene and PbI₂ (such as that of Sakano et al.), was worse: their hole barriers were 0.38 eV off (0.73 for phosphorene), and a change of channel 0.41 eV, against 0.73 for predicting none. Beyond those, only the dichalcogenides of Mo and W, PtSe₂, InSe and GaSe were compared. The other properties, the metallic compounds and most of the other contacts weren't.", "properties": {"electron barrier": {"bar": "missed, with an error of 0.23 eV in a change of contact in spectra, against 0.20 for predicting no change, though it met the bar in devices and, over all the spectra, for a change of channel", "least_change_taken_as_resolved": "0.45 eV"}, "hole barrier": {"bar": "missed, with an error of 0.23 eV in a change of contact in spectra, against 0.20 for predicting no change, though it met the bar in devices and, over all the spectra, for a change of channel", "least_change_taken_as_resolved": "0.45 eV"}}, "failed": {"a barrier's change between two contacts, against spectra": "an error in a change of 0.23 eV, against a bar of 0.40 and 0.20 for predicting no change, though it beat that against devices"}}, "limits": "This is an ideal, clean and static contact to an undoped sheet, unlike a metal that is evaporated straight onto one. The free sheet's edges are moved rigidly, which leaves out the contact's screening of the gap and the mixing of their states. Barriers read from transistors can be far lower. Only pure Fe, Co and Ni have spin, and no charge density wave is looked for. The sheet can shift one thin slab's work function by up to about 0.3 eV.", "definitions": "The electron barrier is the sheet's conduction edge less the Fermi level, and the hole barrier the Fermi level less its valence edge. The spacing is between the two facing planes of atoms. The work of separation parts the two without letting either relax.", "free_sheet": {"structure": "MoSi₂N₄ type (α₁)", "lattice_A": [2.889, 2.889], "ionisation_energy_eV": 5.873, "electron_affinity_eV": 3.496}, "values": {"electron_barrier_eV": 0.616, "hole_barrier_eV": 1.761, "work_function_of_slab_underside_eV": 4.958, "vacuum_level_change_on_adding_sheet_eV": -0.847, "rigid_work_of_separation_J_per_m2": 0.429, "spacing_between_outer_planes_A": 3.18}, "cells": [{"contact_thickness": "5 planes", "contact_strains": [-0.0063, -0.0063], "area_A2": 21.69, "weight": 0.5, "values": {"electron_barrier_eV": 0.596, "hole_barrier_eV": 1.781, "work_function_of_slab_underside_eV": 4.947, "vacuum_level_change_on_adding_sheet_eV": -0.856, "rigid_work_of_separation_J_per_m2": 0.434, "spacing_between_outer_planes_A": 3.167}, "largest_force_eV_per_A": 0.026, "structure_from_learned_potential": {"cell_A": [[0.0, 5.004, 0.0], [-4.334, -2.502, 0.0], [0.0, 0.0, 31.976]], "symbols": ["Mo", "N", "Si", "N", "N", "Si", "N", "Mo", "N", "Si", "N", "N", "Si", "N", "Mo", "N", "Si", "N", "N", "Si", "N", "Cu", "Cu", "Cu", "Cu", "Cu", "Cu", "Cu", "Cu", "Cu", "Cu", "Cu", "Cu", "Cu", "Cu", "Cu", "Cu", "Cu", "Cu", "Cu", "Cu"], "positions_A": [[-2.892, 4.176, 21.477], [-2.894, 5.845, 22.736], [-2.895, 5.845, 24.472], [-1.45, 5.011, 24.976], [-2.898, 5.843, 20.212], [-2.888, 5.844, 18.495], [-1.444, 5.01, 17.993], [-0.003, 4.177, 21.477], [-0.005, 5.846, 22.736], [-0.006, 5.845, 24.472], [1.439, 5.011, 24.976], [-0.003, 5.852, 20.212], [0.001, 5.844, 18.495], [1.446, 5.01, 17.994], [-1.448, 6.679, 21.477], [-1.449, 8.348, 22.736], [-1.45, 8.347, 24.471], [-0.005, 7.513, 24.976], [-1.443, 8.345, 20.212], [-1.444, 8.346, 18.495], [0.001, 7.512, 17.957], [0.002, 2.506, 15.32], [-2.165, 1.254, 15.194], [0.001, 0.004, 15.194], [-2.164, -1.247, 15.194], [-3.612, 1.251, 13.177], [-1.445, 2.502, 13.177], [-3.612, -1.251, 13.177], [-1.445, 0.0, 13.177], [-2.889, 2.502, 11.119], [-0.722, 3.753, 11.119], [-2.889, 0.0, 11.119], [-0.722, 1.251, 11.119], [-2.167, -1.251, 9.056], [0.0, 0.0, 9.056], [-2.167, 1.251, 9.056], [0.0, 2.502, 9.056], [-1.445, 0.0, 7.0], [-3.612, -1.251, 7.0], [-1.445, 2.502, 7.0], [-3.612, 1.251, 7.0]]}, "structure_after_dft": {"cell_A": [[0.0, 5.004, 0.0], [-4.334, -2.502, 0.0], [0.0, 0.0, 31.976]], "symbols": ["Mo", "N", "Si", "N", "N", "Si", "N", "Mo", "N", "Si", "N", "N", "Si", "N", "Mo", "N", "Si", "N", "N", "Si", "N", "Cu", "Cu", "Cu", "Cu", "Cu", "Cu", "Cu", "Cu", "Cu", "Cu", "Cu", "Cu", "Cu", "Cu", "Cu", "Cu", "Cu", "Cu", "Cu", "Cu"], "positions_A": [[-2.892, 4.177, 21.646], [-2.892, 5.845, 22.89], [-2.892, 5.845, 24.624], [-1.447, 5.011, 25.121], [-2.893, 5.844, 20.4], [-2.892, 5.845, 18.666], [-1.447, 5.011, 18.178], [-0.003, 4.177, 21.646], [-0.003, 5.844, 22.89], [-0.003, 5.845, 24.624], [1.442, 5.011, 25.121], [-0.002, 5.846, 20.4], [-0.002, 5.845, 18.666], [1.442, 5.011, 18.178], [-1.447, 6.679, 21.646], [-1.448, 8.347, 22.89], [-1.447, 8.347, 24.624], [-0.003, 7.513, 25.121], [-1.446, 8.346, 20.4], [-1.447, 8.347, 18.666], [-0.002, 7.513, 18.172], [-0.0, 2.502, 15.03], [-2.166, 1.252, 15.001], [-0.0, -0.001, 15.001], [-2.168, -1.251, 15.001], [-3.612, 1.251, 12.962], [-1.445, 2.502, 12.962], [-3.612, -1.251, 12.962], [-1.445, 0.0, 12.962], [-2.889, 2.502, 10.917], [-0.722, 3.753, 10.917], [-2.889, 0.0, 10.917], [-0.722, 1.251, 10.917], [-2.167, -1.251, 8.868], [0.0, 0.0, 8.868], [-2.167, 1.251, 8.868], [0.0, 2.502, 8.868], [-1.445, 0.0, 6.821], [-3.612, -1.251, 6.821], [-1.445, 2.502, 6.821], [-3.612, 1.251, 6.821]]}}, {"contact_thickness": "6 planes", "contact_strains": [-0.0063, -0.0063], "area_A2": 21.69, "weight": 0.5, "values": {"electron_barrier_eV": 0.636, "hole_barrier_eV": 1.741, "work_function_of_slab_underside_eV": 4.968, "vacuum_level_change_on_adding_sheet_eV": -0.837, "rigid_work_of_separation_J_per_m2": 0.423, "spacing_between_outer_planes_A": 3.193}, "largest_force_eV_per_A": 0.004, "structure_from_learned_potential": {"cell_A": [[0.0, 5.004, 0.0], [-4.334, -2.502, 0.0], [0.0, 0.0, 34.058]], "symbols": ["Mo", "N", "Si", "N", "N", "Si", "N", "Mo", "N", "Si", "N", "N", "Si", "N", "Mo", "N", "Si", "N", "N", "Si", "N", "Cu", "Cu", "Cu", "Cu", "Cu", "Cu", "Cu", "Cu", "Cu", "Cu", "Cu", "Cu", "Cu", "Cu", "Cu", "Cu", "Cu", "Cu", "Cu", "Cu", "Cu", "Cu", "Cu", "Cu"], "positions_A": [[-2.896, 4.176, 23.559], [-2.898, 5.846, 24.818], [-2.899, 5.845, 26.554], [-1.454, 5.012, 27.058], [-2.902, 5.843, 22.295], [-2.894, 5.844, 20.578], [-1.449, 5.01, 20.077], [-0.007, 4.177, 23.56], [-0.009, 5.846, 24.818], [-0.01, 5.845, 26.554], [1.436, 5.012, 27.058], [-0.008, 5.852, 22.294], [-0.004, 5.844, 20.578], [1.441, 5.01, 20.078], [-1.452, 6.679, 23.56], [-1.453, 8.348, 24.818], [-1.454, 8.347, 26.554], [-0.009, 7.514, 27.058], [-1.447, 8.346, 22.295], [-1.449, 8.346, 20.578], [-0.004, 7.512, 20.04], [0.002, 2.507, 17.398], [-2.164, 1.255, 17.274], [0.002, 0.005, 17.274], [-2.164, -1.246, 17.273], [-3.612, 1.251, 15.255], [-1.445, 2.502, 15.255], [-3.612, -1.251, 15.255], [-1.445, 0.0, 15.255], [-2.889, 2.502, 13.194], [-0.722, 3.753, 13.194], [-2.889, 0.0, 13.194], [-0.722, 1.251, 13.194], [-2.167, -1.251, 11.123], [0.0, 0.0, 11.123], [-2.167, 1.251, 11.123], [0.0, 2.502, 11.123], [-1.445, 0.0, 9.055], [-3.612, -1.251, 9.055], [-1.445, 2.502, 9.055], [-3.612, 1.251, 9.055], [-0.722, 1.251, 7.0], [-2.889, 0.0, 7.0], [-0.722, 3.753, 7.0], [-2.889, 2.502, 7.0]]}, "structure_after_dft": {"cell_A": [[0.0, 5.004, 0.0], [-4.334, -2.502, 0.0], [0.0, 0.0, 34.058]], "symbols": ["Mo", "N", "Si", "N", "N", "Si", "N", "Mo", "N", "Si", "N", "N", "Si", "N", "Mo", "N", "Si", "N", "N", "Si", "N", "Cu", "Cu", "Cu", "Cu", "Cu", "Cu", "Cu", "Cu", "Cu", "Cu", "Cu", "Cu", "Cu", "Cu", "Cu", "Cu", "Cu", "Cu", "Cu", "Cu", "Cu", "Cu", "Cu", "Cu"], "positions_A": [[-2.895, 4.178, 23.746], [-2.896, 5.846, 24.991], [-2.895, 5.846, 26.725], [-1.451, 5.012, 27.222], [-2.896, 5.846, 22.502], [-2.896, 5.846, 20.767], [-1.451, 5.012, 20.278], [-0.006, 4.178, 23.746], [-0.006, 5.846, 24.991], [-0.006, 5.846, 26.725], [1.438, 5.012, 27.222], [-0.006, 5.846, 22.502], [-0.006, 5.846, 20.767], [1.438, 5.012, 20.278], [-1.451, 6.68, 23.746], [-1.451, 8.348, 24.991], [-1.451, 8.348, 26.725], [-0.006, 7.514, 27.222], [-1.45, 8.348, 22.502], [-1.451, 8.348, 20.767], [-0.006, 7.514, 20.274], [-0.0, 2.502, 17.102], [-2.166, 1.252, 17.078], [0.0, -0.001, 17.078], [-2.168, -1.25, 17.078], [-3.612, 1.251, 15.042], [-1.445, 2.502, 15.042], [-3.612, -1.251, 15.042], [-1.445, 0.0, 15.042], [-2.889, 2.502, 12.992], [-0.722, 3.753, 12.992], [-2.889, 0.0, 12.992], [-0.722, 1.251, 12.992], [-2.167, -1.251, 10.94], [0.0, 0.0, 10.94], [-2.167, 1.251, 10.94], [0.0, 2.502, 10.94], [-1.445, 0.0, 8.887], [-3.612, -1.251, 8.887], [-1.445, 2.502, 8.887], [-3.612, 1.251, 8.887], [-0.722, 1.251, 6.841], [-2.889, 0.0, 6.841], [-0.722, 3.753, 6.841], [-2.889, 2.502, 6.841]]}}], "run_times": ["starting structure from the learned potential PET-MAD, 2 runs (41 to 45 atoms): 40 to 43 s each on 16 vCPUs (AMD EPYC).", "r²SCAN+rVV10 relaxation in our DFT code, 2 runs (41 to 45 atoms): 446 to 678 s each on 16 vCPUs (Intel Xeon).", "r²SCAN+rVV10 single point in our DFT code, 2 runs (41 to 45 atoms): 223 to 243 s each on 16 vCPUs (Intel Xeon).", "r²SCAN+rVV10 single points on the whole and its two parts in our DFT code, 2 runs (41 to 45 atoms): 140 to 151 s each on 16 vCPUs (AMD EPYC)."]}